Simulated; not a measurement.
{"formula": "CuMnSn2Te5", "space_group": "Cmc2_1", "property": "relaxed structure and formation energy", "method": {"name": "r²SCAN+rVV10", "program": "dft"}, "notes": ["A learned potential took the relaxation's first steps, and DFT finished it. No distortion of lower symmetry was looked for, except any that an order of spins or orbitals brings, so the crystal may be unstable against one.", "The values with spin–orbit coupling rest on a further run, with no atom moved and the spins started along c. All the others leave it out.", "The hull is built from a list of measured and predicted phases of these elements, in the same method. Most of those were relaxed by a learned potential and then loosely by DFT, which in a few left the potential's cell as it was.", "In our tests the cohesive energies of 22 transition metals missed by 0.4 eV per atom on average, and a compound carries its elements' errors in proportion.", "The states at the Fermi level are averaged over about 0.1 eV.", "A label such as Sn1 counts that element's sites, in the structure's order.", "Our list of phases has no other structure of this formula, so none was compared.", "A non-collinear magnetic order, of which none was calculated, may be lower.", "r²SCAN+rVV10 can give a metal moments that are too large, or that the real one lacks, and can choose the wrong order."], "values": {"formation_energy_eV_per_atom": -0.201, "energy_above_hull_meV_per_atom": 87, "cohesive_energy_eV_per_atom": 3.21, "band_gap_eV": 0.0, "states_at_fermi_level_per_eV_per_atom": 0.49, "unenhanced_sommerfeld_coefficient_mJ_per_K2_per_mol_of_atoms": 1.16, "density_g_per_cm3": 6.53, "volume_Å3_per_atom": 28.08, "magnetic_order": "ferromagnetic", "kind_of_order_is_decided_in_this_method": true, "net_moment_μB_per_formula_unit": 3.05, "formation_energy_with_spin_orbit_eV_per_atom": -0.2, "band_gap_with_spin_orbit_eV": 0.0, "states_at_fermi_level_with_spin_orbit_per_eV_per_atom": 0.49, "dimensions_of_bonding": 3, "is_polar": true, "nearest_neighbours_Å": {"Cu–Te": 2.52, "Mn–Te": 2.74, "Sn–Te": 2.93}, "neighbours": {"Cu": "4 Te (1 at 2.52, 2 at 2.53 and 1 at 2.55 Å) [CuTe₄ tetrahedron, angles 98 to 115°]", "Mn": "6 Te at 2.74 to 2.90 Å [MnTe₆ octahedron, angles 84 to 95°]", "Sn1": "8 Te (3 at 3.00 to 3.02 and 5 at 3.44 to 3.70 Å)", "Sn2": "6 Te at 2.93 to 3.23 Å [SnTe₆ octahedron, uneven bonds, angles 78 to 111°]", "Te1": "1 Cu at 2.55 Å and 4 Sn (2 at 3.02 and 2 at 3.23 Å)", "Te2": "1 Mn at 2.74 Å and 4 Sn (2 at 2.93 and 2 at 3.65 Å)", "Te3": "1 Cu at 2.52 Å and 2 Mn at 2.75 Å", "Te4": "2 Mn at 2.81 Å and 3 Sn (1 at 3.07 and 2 at 3.44 Å)", "Te5": "2 Cu at 2.53 Å (106° apart), 1 Mn at 2.90 Å and 2 Sn at 3.00 and 3.15 Å"}, "shortest_distances_of_other_pairs_Å": {"Cu–Mn": 3.32, "Mn–Sn": 3.97}, "lowest_mixture_of_other_formulas": [{"formula": "CuMn2Te4", "space_group": "Fd-3m", "share_of_atoms": 0.389, "formation_energy_eV_per_atom": -0.376, "structure_is_by_analogy": true}, {"formula": "Sn4Te5", "space_group": "P-3m1", "share_of_atoms": 0.3, "formation_energy_eV_per_atom": -0.26, "structure_is_by_analogy": true}, {"formula": "Sn3Te4", "space_group": "R-3m", "share_of_atoms": 0.156, "formation_energy_eV_per_atom": -0.252, "structure_is_from": "Alexandria"}, {"formula": "Cu5Sn2Te7", "space_group": "C2", "share_of_atoms": 0.156, "formation_energy_eV_per_atom": -0.16, "structure_is_from": "the Materials Project"}], "energy_above_that_mixture_meV_per_atom": 87}, "structure": {"cell": {"a": 4.053, "b": 18.257, "c": 13.663}, "sites": [["Cu", "4a", 0, 0.0857, 0], ["Mn", "4a", 0, 0.2815, 0.4262], ["Sn", "4a", 0, 0.398, 0.1809], ["Sn", "4a", 0, 0.3997, 0.8143], ["Te", "4a", 0, 0.0203, 0.1646], ["Te", "4a", 0, 0.1338, 0.4629], ["Te", "4a", 0, 0.2159, 0.0621], ["Te", "4a", 0, 0.2332, 0.7851], ["Te", "4a", 0, 0.4385, 0.3938]], "relaxed_in": "r²SCAN+rVV10", "before_relaxation": {"source": "a calculated one from the Alexandria database", "space_group": "Cmc2_1", "cell": {"a": 4.071, "b": 18.4, "c": 13.962}, "sites": [["Cu", "4a", 0, 0.0837, 0], ["Mn", "4a", 0, 0.2768, 0.4275], ["Sn", "4a", 0, 0.3966, 0.1742], ["Sn", "4a", 0, 0.4045, 0.8174], ["Te", "4a", 0, 0.0192, 0.1631], ["Te", "4a", 0, 0.1335, 0.4664], ["Te", "4a", 0, 0.2163, 0.0573], ["Te", "4a", 0, 0.2384, 0.7938], ["Te", "4a", 0, 0.4286, 0.3898]]}}, "notes_on_the_results": {"notes": ["Through its 4 Te, Cu shares edges with 2 Mn, and corners with 2 Cu (Cu–Te–Cu 106°) and 9 Sn. Through its 6 Te, Mn shares a face with 1 Sn, edges with 2 Cu, 2 Mn and 4 Sn, and corners with 3 Sn. Through its 8 Te, Sn1 shares faces with 1 Mn and 3 Sn, edges with 2 Mn and 1 Sn, and corners with 5 Cu, 2 Mn and 6 Sn. Through its 6 Te, Sn2 shares a face with 1 Sn, edges with 2 Mn and 3 Sn, and corners with 4 Cu, 1 Mn and 6 Sn (Sn–Te–Sn 135 to 156°).", "The formation energy is relative to fcc Cu, antiferromagnetic δ-Mn (lower in r²SCAN+rVV10 than its usual form), grey Sn and trigonal Te."], "on_the_method": {"known_error": "On compounds with a large volume per atom in our tests, it missed measured formation enthalpies by 0.06 eV per atom and volumes by 1.7% on average. Its competing phases and elements may have used any of our builds. Put on one zero, their energies agreed within 0.13 meV per atom in nine of ten, but about one magnetic run in fifty ended in another state."}}, "run_times": {"relaxation_and_ground_state": ["The learned potential PET-OMat, first guess at the structure, which DFT may not use (18 atoms): 10 s on 4 vCPUs (Intel Xeon).", "r²SCAN+rVV10 single point (18 atoms, 20 k-points, spin-polarised): 42 s on 4 vCPUs (AMD EPYC).", "r²SCAN+rVV10 single point, 15 runs (spin-polarised): from 26 s (18 atoms, 120 k-points, light settings) to 4.0 min (72 atoms, 48 k-points) on 16 vCPUs, summing to 21 min.", "r²SCAN+rVV10 relaxation, 4 runs (spin-polarised): from 92 s (18 atoms, 80 k-points, 7 steps) to 11 min (72 atoms, 27 k-points, 9 steps) on 16 vCPUs, summing to 16 min.", "r²SCAN+rVV10 single point with band energies (18 atoms, 192 k-points, bands at 98 k-points, spin-polarised): 2.1 min on 16 vCPUs (AMD EPYC).", "r²SCAN+rVV10 single point with density of states (18 atoms, 81 k-points, 648-point k-mesh for the density of states, spin-polarised): 88 s on 16 vCPUs (AMD EPYC).", "r²SCAN+rVV10+SOC single point with density of states (18 atoms, 81 k-points, 648-point k-mesh for the density of states): 5.5 min on 16 vCPUs (AMD EPYC).", "Together these used 12 vCPU-hours."]}}